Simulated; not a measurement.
{"series": "Exchange of hydroxide, oxide or water for C₂H₆O₂, to give M(IV) with 1 × ethylene glycol, at a net charge of −1", "what_changes": "the element M", "about": "These values are gathered from the members' own records, and the series may have further members that aren't given here. A pair of members is compared in the methods that have both. The methods disagree on it if two put it in opposite orders, each by more than any stated margin, and it's otherwise too close to tell if one is within that margin. Signs are counted likewise. A percentage is null where the mean size is within the margin. Agreement between methods doesn't show that they're right.", "quantities": [{"quantity": "log₁₀ K of exchange, with 12 outer waters", "methods_and_checks": ["Single points in def2-TZVPD and SMD water, with any CCSD(T) in a local approximation (DLPNO) and near its basis limit, on B3LYP-D4's structures and vibrations of the lowest forms that a learned potential proposed, at 25 °C. Any CCSD(T) has ωB97M-V's outer waters. All methods share their arrangements, which scatter by about 6 kJ/mol a solute, so small differences between members may be chance. We found too few measured constants of this sort to check it. As a rough guide, this is the check of our binding constants. Against 553 binding constants that were measured, or follow from measured constants, ωB97M-V's values with 12 outer waters were 2.5 powers of ten off on average (50% of their mean size), with a mean error of +1.8."], "members": [{"member": "Si", "note": "[SiO(OH)₃]⁻ + C₂H₆O₂ ⇌ [SiO(C₂H₅O₂)(OH)₂]⁻ + H₂O.", "ωB97M-V": 0.1, "PBE0-D3(BJ)": 0.4, "r²SCAN-D4": -0.1, "CCSD(T)": 0.2}, {"member": "Ge", "note": "[Ge(OH)₅]⁻ + C₂H₆O₂ ⇌ [Ge(C₂H₄O₂)(OH)₃]⁻ + 2 H₂O.", "ωB97M-V": 3.6, "PBE0-D3(BJ)": 4.0, "r²SCAN-D4": 3.4, "CCSD(T)": 4.3}], "agreement": {"margin": 0.5, "all methods": {"on_each_member's_sign": {"agree": 1, "disagree": 0, "too_close_to_tell": 1}, "on_each_pair's_order": {"agree": 1, "disagree": 0}}, "PBE0-D3(BJ) against ωB97M-V": {"on_each_member's_sign": {"agree": 1, "disagree": 0, "too_close_to_tell": 1}, "on_each_pair's_order": {"agree": 1, "disagree": 0}, "mean_difference": 0.35, "mean_absolute_difference_as_percent_of_the_mean_size": 18.9, "mean_absolute_difference_in_changes_between_members_as_percent_of_their_mean_size": 2.9}, "r²SCAN-D4 against ωB97M-V": {"on_each_member's_sign": {"agree": 1, "disagree": 0, "too_close_to_tell": 1}, "on_each_pair's_order": {"agree": 1, "disagree": 0}, "mean_difference": -0.2, "mean_absolute_difference_as_percent_of_the_mean_size": 10.8, "mean_absolute_difference_in_changes_between_members_as_percent_of_their_mean_size": 0.0}, "CCSD(T) against ωB97M-V": {"on_each_member's_sign": {"agree": 1, "disagree": 0, "too_close_to_tell": 1}, "on_each_pair's_order": {"agree": 1, "disagree": 0}, "mean_difference": 0.4, "mean_absolute_difference_as_percent_of_the_mean_size": 21.6, "mean_absolute_difference_in_changes_between_members_as_percent_of_their_mean_size": 17.1}}}, {"quantity": "log₁₀ K of exchange, with no outer waters", "methods_and_checks": ["Single points in def2-TZVPD and SMD water, with any CCSD(T) in a local approximation (DLPNO) and near its basis limit, on B3LYP-D4's structures and vibrations of the lowest forms that a learned potential proposed, at 25 °C. Each species' form was chosen by ωB97M-V, allowing for outer waters, and so needn't be its lowest without them, or in another method. We found too few measured constants of this sort to check it. As a rough guide, this is the check of our binding constants. Against 553 binding constants that were measured, or follow from measured constants, ωB97M-V's values with no outer waters were 9.3 powers of ten off on average (185% of their mean size), with a mean error of +9.3."], "members": [{"member": "Si", "note": "[SiO(OH)₃]⁻ + C₂H₆O₂ ⇌ [SiO(C₂H₅O₂)(OH)₂]⁻ + H₂O.", "ωB97M-V": 0.0, "PBE0-D3(BJ)": 0.4, "r²SCAN-D4": 0.7, "LC-ωPBE-D3(BJ)": 0.2, "CCSD(T)": 0.1}, {"member": "Ge", "note": "[Ge(OH)₅]⁻ + C₂H₆O₂ ⇌ [Ge(C₂H₄O₂)(OH)₃]⁻ + 2 H₂O.", "ωB97M-V": 3.1, "PBE0-D3(BJ)": 3.2, "r²SCAN-D4": 3.0, "LC-ωPBE-D3(BJ)": 3.6, "CCSD(T)": 3.7}], "agreement": {"margin": 0.5, "all methods": {"on_each_member's_sign": {"agree": 1, "disagree": 0, "too_close_to_tell": 1}, "on_each_pair's_order": {"agree": 1, "disagree": 0}}, "PBE0-D3(BJ) against ωB97M-V": {"on_each_member's_sign": {"agree": 1, "disagree": 0, "too_close_to_tell": 1}, "on_each_pair's_order": {"agree": 1, "disagree": 0}, "mean_difference": 0.25, "mean_absolute_difference_as_percent_of_the_mean_size": 16.1, "mean_absolute_difference_in_changes_between_members_as_percent_of_their_mean_size": 9.7}, "r²SCAN-D4 against ωB97M-V": {"on_each_member's_sign": {"agree": 1, "disagree": 0, "too_close_to_tell": 1}, "on_each_pair's_order": {"agree": 1, "disagree": 0}, "mean_difference": 0.3, "mean_absolute_difference_as_percent_of_the_mean_size": 25.8, "mean_absolute_difference_in_changes_between_members_as_percent_of_their_mean_size": 25.8}, "LC-ωPBE-D3(BJ) against ωB97M-V": {"on_each_member's_sign": {"agree": 1, "disagree": 0, "too_close_to_tell": 1}, "on_each_pair's_order": {"agree": 1, "disagree": 0}, "mean_difference": 0.35, "mean_absolute_difference_as_percent_of_the_mean_size": 22.6, "mean_absolute_difference_in_changes_between_members_as_percent_of_their_mean_size": 9.7}, "CCSD(T) against ωB97M-V": {"on_each_member's_sign": {"agree": 1, "disagree": 0, "too_close_to_tell": 1}, "on_each_pair's_order": {"agree": 1, "disagree": 0}, "mean_difference": 0.35, "mean_absolute_difference_as_percent_of_the_mean_size": 22.6, "mean_absolute_difference_in_changes_between_members_as_percent_of_their_mean_size": 16.1}}}, {"quantity": "the product's shortest bond from the centre to that ligand, in Å", "methods_and_checks": ["B3LYP-D4 in C-PCM water, with no outer waters. Each species' form was chosen by ωB97M-V, allowing for outer waters, and so needn't be its lowest without them, or in another method."], "members": [{"member": "Si", "note": "In [SiO(C₂H₅O₂)(OH)₂]⁻.", "B3LYP-D4": 1.666}, {"member": "Ge", "note": "In [Ge(C₂H₄O₂)(OH)₃]⁻.", "B3LYP-D4": 1.85}]}]}